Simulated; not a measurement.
{"formula": "C9H12N4S", "space_group": "P-1", "property": "relaxed structure and formation energy", "method": {"name": "r²SCAN+rVV10", "program": "dft", "known_error": "On molecular and organic crystals with hydrogen in our tests, none with a Hubbard U, it put 14 formation energies 0.1 eV per atom below their measured enthalpies, and made volumes 5% too small, on average. Its competing phases and elements may have used any of our builds. Put on one zero, their energies agreed within 0.13 meV per atom in nine of ten, but about one magnetic run in fifty ended in another state."}, "notes": ["The hull is built from a list of measured and predicted phases of these elements, in the same method. Most of those were relaxed by a learned potential and then loosely by DFT, which in a few left the potential's cell as it was.", "The formation energy leaves out zero-point energy, which matters with so much hydrogen, and in our tests those of compounds rich in N–H bonds lay 0.06 to 0.19 eV per atom below their measured enthalpies.", "The cohesive energy is relative to free atoms, and not to free molecules.", "An organic compound can lie far above the hull and still keep, since its bonds change only over high barriers.", "The groups are judged by their atoms' distances, and leave out bonds to metals.", "A label such as C1 counts that element's sites, in the structure's order.", "The formation energy is relative to graphite, H₂ molecules, N₂ molecules and orthorhombic S₈.", "Our list of phases has no other structure of this formula, so none was compared.", "In a crystal of molecules, the gap in r²SCAN+rVV10 was typically 35 to 45% narrower than by G₀W₀ in our tests."], "values": {"formation_energy_eV_per_atom": -0.01, "energy_above_hull_meV_per_atom": 228, "cohesive_energy_eV_per_atom": 4.61, "band_gap_eV": 2.34, "gap_is_direct": true, "least_direct_gap_eV": 2.34, "density_g_per_cm3": 1.47, "volume_Å3_per_atom": 9.02, "magnetic_order": "none", "covalent_groups_of_non_metals_per_formula_unit": {"C9H12N4S": 1}, "dimensions_of_bonding": 0, "is_polar": false, "nearest_neighbours_Å": {"H–N": 1.04, "C–H": 1.08, "C–N": 1.3, "C–S": 1.68}, "neighbours": {"C1 and C8": "1 H at 1.09 Å, 1 N at 1.30 to 1.33 Å and 1 C at 1.39 to 1.45 Å (N–C–C 123 to 130°)", "C2, C4 and C7": "1 H at 1.08 to 1.09 Å and 2 C at 1.38 to 1.40 Å (C–C–C 118 to 119°)", "C3": "1 N at 1.35 Å and 2 C at 1.40 and 1.45 Å", "C5": "2 N at 1.35 and 1.37 Å (113° apart) and 1 S at 1.68 Å", "C6 and C9": "3 H at 1.09 to 1.10 Å and 1 N at 1.45 to 1.46 Å", "H1, H2, H3, H4, H5, H7, H8, H9, H10, H11 and H12": "1 C at 1.08 to 1.10 Å", "H6": "1 N at 1.04 Å, facing 1 N at 1.78 Å (N–H···N 139°)", "N1": "1 C at 1.30 Å and 1 N at 1.34 Å (C–N–N 117°)", "N2": "1 H at 1.04 Å, 1 N at 1.34 Å and 1 C at 1.37 Å (N–N–C 121°)", "N3": "2 C at 1.33 and 1.35 Å (118° apart)", "N4": "3 C (1 at 1.35, 1 at 1.45 and 1 at 1.46 Å)", "S": "1 C at 1.68 Å"}, "lowest_mixture_of_other_formulas": [{"formula": "(NH4)2S", "space_group": "Fm-3m", "share_of_atoms": 0.423, "formation_energy_eV_per_atom": -0.377, "structure_is_from": "OQMD"}, {"formula": "C", "share_of_atoms": 0.327}, {"formula": "NH3", "space_group": "P2_13", "share_of_atoms": 0.154, "formation_energy_eV_per_atom": -0.365, "structure_is_from": "the Materials Project"}, {"formula": "C3H6N6", "space_group": "P2_1/c", "share_of_atoms": 0.096, "formation_energy_eV_per_atom": -0.23}], "energy_above_that_mixture_meV_per_atom": 228}, "structure": {"cell": {"a": 7.203, "b": 7.361, "c": 9.517, "alpha": 96.87, "beta": 108.99, "gamma": 95.27}, "sites": [["C", "2i", 0.1623, 0.3497, 0.0593], ["C", "2i", 0.1804, 0.0787, 0.8897], ["C", "2i", 0.2087, 0.1629, 0.0364], ["C", "2i", 0.2278, 0.902, 0.8667], ["C", "2i", 0.246, 0.4814, 0.4456], ["C", "2i", 0.2735, 0.1814, 0.5302], ["C", "2i", 0.2957, 0.8125, 0.9906], ["C", "2i", 0.3133, 0.9025, 0.1322], ["C", "2i", 0.3197, 0.4702, 0.7115], ["H", "2i", 0.1063, 0.4116, 0.9584], ["H", "2i", 0.1177, 0.1521, 0.7967], ["H", "2i", 0.1273, 0.1213, 0.4501], ["H", "2i", 0.1773, 0.4824, 0.7279], ["H", "2i", 0.2101, 0.8345, 0.7542], ["H", "2i", 0.2632, 0.2473, 0.2993], ["H", "2i", 0.2931, 0.1286, 0.6351], ["H", "2i", 0.3315, 0.6731, 0.9785], ["H", "2i", 0.3544, 0.8327, 0.2299], ["H", "2i", 0.3888, 0.138, 0.4873], ["H", "2i", 0.4031, 0.6076, 0.7323], ["H", "2i", 0.4034, 0.386, 0.7896], ["N", "2i", 0.1703, 0.4526, 0.1821], ["N", "2i", 0.2271, 0.38, 0.3098], ["N", "2i", 0.2742, 0.0746, 0.156], ["N", "2i", 0.2891, 0.3825, 0.5595], ["S", "2i", 0.2187, 0.7066, 0.4663]], "relaxed_in": "r²SCAN+rVV10", "before_relaxation": {"source": "a measured one from the Crystallography Open Database", "space_group": "P-1", "cell": {"a": 7.375, "b": 7.453, "c": 9.632, "alpha": 97.19, "beta": 109.63, "gamma": 95.02}, "sites": [["C", "2i", 0.1616, 0.3492, 0.0556], ["C", "2i", 0.1801, 0.0809, 0.8864], ["C", "2i", 0.2066, 0.1627, 0.0318], ["C", "2i", 0.226, 0.9058, 0.8626], ["C", "2i", 0.244, 0.4812, 0.4385], ["C", "2i", 0.2753, 0.1864, 0.5256], ["C", "2i", 0.2917, 0.8166, 0.9846], ["C", "2i", 0.3084, 0.9046, 0.1252], ["C", "2i", 0.319, 0.4746, 0.7032], ["H", "2i", 0.1202, 0.4035, 0.968], ["H", "2i", 0.1311, 0.1444, 0.805], ["H", "2i", 0.1494, 0.1331, 0.4499], ["H", "2i", 0.1937, 0.4818, 0.7166], ["H", "2i", 0.2129, 0.8484, 0.7653], ["H", "2i", 0.255, 0.267, 0.2989], ["H", "2i", 0.2893, 0.1399, 0.619], ["H", "2i", 0.3248, 0.6968, 0.9721], ["H", "2i", 0.3488, 0.8406, 0.2072], ["H", "2i", 0.38, 0.1528, 0.4906], ["H", "2i", 0.3887, 0.598, 0.7201], ["H", "2i", 0.3966, 0.4038, 0.7748], ["N", "2i", 0.1691, 0.4519, 0.1766], ["N", "2i", 0.2253, 0.379, 0.3045], ["N", "2i", 0.2702, 0.0754, 0.1503], ["N", "2i", 0.2863, 0.3857, 0.5519], ["S", "2i", 0.217, 0.7042, 0.4576]]}}, "measured": ["Measured at 100 K: a = 7.375 Å, b = 7.453 Å, c = 9.632 Å, α = 97.19°, β = 109.63° and γ = 95.02° (Kowol et al., Journal of medicinal chemistry, 2009; COD 1503670). The relaxed volume is 4.3% smaller. In the measured cell, the relaxed fractional coordinates put every atom but H within 0.09 Å of its measured place, and every H within 0.23 Å. A measured place of H is often rough, above all where it was found with X-rays, which hardly see H and put it too near the atom that it is bonded to."], "notes_on_the_results": {"notes": ["DFT reaches this structure both by itself and after a learned potential has taken the relaxation's first steps. No distortion of lower symmetry was looked for, except any that an order of spins or orbitals brings, so the crystal may be unstable against one.", "The strongest bonds, judged by their lengths, form separate C₉H₁₂N₄S groups, and the shortest contact between those is H–H at 2.29 Å. Between atoms other than H it is C–N at 3.23 Å.", "No moments survive from a start with parallel spins.", "The band gap is direct, at Γ. The valence bands are as high at the zone-boundary point k = (0, 0.5, 0), to within 0.01 eV. Here k is in the reciprocal axes of the conventional cell."]}, "run_times": {"relaxation_and_ground_state": ["The learned potential PET-MAD, first guess at the structure, which DFT may not use (52 atoms): 46 s on 4 vCPUs (AMD EPYC).", "r²SCAN+rVV10 single point, 2 runs (52 atoms, 18 k-points, spin-polarised): 11 to 12 s each on 16 vCPUs (AMD EPYC).", "r²SCAN+rVV10 relaxation, 5 runs (52 atoms): from 6 s (24 k-points, 2 steps) to 28 s (18 k-points, 16 steps) on 16 vCPUs (AMD EPYC), summing to 82 s.", "r²SCAN+rVV10 single point with band energies, 2 runs (52 atoms, 24 k-points): 17 s (bands at 61 k-points) and 25 s (bands at 107 k-points) on 16 vCPUs (AMD EPYC).", "Together these used 42 vCPU-minutes."]}}